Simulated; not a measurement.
{"formula": "Pd5InAl2", "space_group": "I4/mmm", "property": "electric field gradients and quadrupole couplings", "method": {"name": "r²SCAN", "program": "our DFT code", "known_error": "In our tests on 74 crystals, 83 quadrupole couplings of various elements lay typically 10% from the measured ones, and within 25% four times in five, though small ones can be far off."}, "notes": ["The gradients are for atoms at rest. Vzz is the tensor's principal value of largest size. A coupling is the size of eQVzz/h, for the isotope's tabulated quadrupole moment Q (Stone, IAEA, INDC(NDS)-0833, 2021). A site's number counts its element's sites in the structure's order.", "Spin–orbit coupling is left out, which can move the gradients at and beside In. In our tests it moved some heavy elements' by next to nothing, and Bi's in Bi₂Se₃ by over half."], "caution": "Some of these results are doubtful; see the notes after them.", "values": {"sites": {"Pd1": {"Vzz_1e21_V_per_m2": -6.77, "asymmetry": 0.0, "isotope": "105Pd", "quadrupole_coupling_size_MHz": 108, "highest_NQR_line_MHz": 32.4}, "Pd2": {"Vzz_1e21_V_per_m2": -4.62, "asymmetry": 0.31, "isotope": "105Pd", "quadrupole_coupling_size_MHz": 73.8, "highest_NQR_line_MHz": 21.7}, "In": {"Vzz_1e21_V_per_m2": null}, "Al": {"Vzz_1e21_V_per_m2": -0.49, "asymmetry": 0.0, "Vzz_axis": "along c", "isotope": "27Al", "quadrupole_coupling_size_MHz": 1.73, "highest_NQR_line_MHz": 0.519}}}, "structure": {"cell": {"a": 4.085, "c": 14.451}, "sites": [["Pd", "2a", 0, 0, 0], ["Pd", "8g", 0, 0.5, 0.1415], ["In", "2b", 0, 0, 0.5], ["Al", "4e", 0, 0, 0.2473]], "relaxed_in": "r²SCAN", "starting_structure": "a calculated one from the Open Quantum Materials Database"}, "ground_state": {"method": "r²SCAN", "program": "our DFT code", "energy_above_hull_meV_per_atom": 2, "magnetic_order": "none"}, "notes_on_the_results": {"notes": ["In 10²¹ V/m², Vzz comes out as −0.07 (asymmetry 0.00) at In. That isn't given as a value, since it changes much with the k-points.", "By Löwdin's projections, Al's p orbital along the axis of Vzz holds 0.81 electrons, and the two across it 0.72 each on average. These counts move charge from anions to cations, so they compare only between sites with like neighbours, and to about 0.03 electron. In our tests an imbalance of under 0.2 electron followed the gradient poorly.", "The gradient at Pd1 and Pd2 is what is left of large parts that cancel. In our repeats of gradients over 0.3 × 10²¹ V/m² that passed our other checks, our DFT code's and VASP's sizes differed by over a quarter at 3 of 36 sites of Pd and 12 of 55 of Pt.", "At Pd1 and Pd2, a coarser mesh of k-points may change the gradient by up to a quarter, or by 0.04 × 10²¹ V/m² where it is small."]}, "run_times": {"this_property": ["Our DFT code, r²SCAN single point with electric field gradients (8 atoms, 3,200 k-points): 12 s on 16 vCPUs (AMD EPYC).", "Our DFT code, r²SCAN single point with electric field gradients (8 atoms, 1,728 k-points): 23 s on 4 vCPUs (AMD EPYC).", "Our DFT code, r²SCAN single point (8 atoms, 800 k-points): 21 s on 4 vCPUs (AMD EPYC).", "Together these used 6.1 vCPU-minutes."]}}